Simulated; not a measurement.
{"formula": "Fe2SbS3", "space_group": "Pm", "property": "orbital make-up of the electronic states", "method": {"name": "r²SCAN, with Löwdin's projections of the states", "program": "our DFT code", "known_error": "In our tests on 61 crystals, our DFT code and VASP agreed within 0.05 eV on a centre and 1 point on a share nine times in ten, but another choice of orbitals often changes a share by 10 to 60% of itself, and typically moves a centre by 0.1 eV, or by 0.3 for an early metal's d and 0.7 for a metal's p."}, "notes": ["Our DFT code projects the states on free atoms' orbitals, made orthogonal by Löwdin's method, and our own script averages over energy, so counts and shares are approximate.", "A shell's centre is the mean energy of the middle 80% of its filled states, over all its element's atoms, and its marks are the means around their 10% and 90% points. Its count includes its share of the bonds, so a formally empty shell has one too.", "Energies are from the Fermi level, and states are counted down to −12 eV, or −17 for Sb 5s, Sb 5p and S 3p. A shell may have gaps between its marks, so its centre is a mean and needn't be a level. Weight in a distant band can pull a mark far out, and the centre too.", "Densities of states are of both spins, and are converged to about 5%, except beside narrow peaks and in dips. Those at the Fermi level are averaged over about 0.1 eV, so beside a steep edge they take in its tail.", "The rest of the states lies in shells that aren't named, such as most elements' outer s, or in no orbital, as between the atoms. Most metals' empty p shells aren't projected on, so their neighbours' counts and shares take in part of that weight.", "These states are calculated without spin–orbit coupling, which would split Sb 5p.", "The remaining notes are on the crystal's structure and ground state.", "Without a U, r²SCAN can turn an insulating sulfide or selenide with moments into a metal, as r²SCAN did GaV₄S₈ in our tests, though most such metals had no gap in HSE06 either.", "r²SCAN can give a metal moments that are too large, or that the real one lacks, and can choose the wrong order."], "values": {"filled_shells": {"Fe 3d": {"electrons_per_atom": 6.8, "centre_eV": -2.32, "lower_mark_eV": -4.9, "upper_mark_eV": -0.7}, "Sb 5s": {"electrons_per_atom": 1.7, "centre_eV": -9.8, "lower_mark_eV": -12.5, "upper_mark_eV": -4.7}, "Sb 5p": {"electrons_per_atom": 3.0, "centre_eV": -4.2, "lower_mark_eV": null, "upper_mark_eV": -1.5}, "S 3p": {"electrons_per_atom": 4.5, "centre_eV": -4.39, "lower_mark_eV": -6.8, "upper_mark_eV": -1.6}}, "states_at_the_fermi_level_per_eV_per_atom": 0.22, "mean_states_per_eV_per_atom_in_ranges_from_the_fermi_level": {"−1.5 to 0 eV": 0.73, "−0.3 to 0 eV": 0.17, "0 to 0.3 eV": 0.33, "0 to 1.5 eV": 0.6}, "shares_at_the_fermi_level_percent": {"Fe 3d": 53, "S 3p": 36, "Sb 5p": 6, "Sb 5s": 1, "the rest": 4}, "states_at_the_fermi_level_per_eV_per_atom_of_its_element": {"Fe 3d": 0.35, "Sb 5s": 0.009, "Sb 5p": 0.082, "S 3p": 0.16}}, "structure": {"cell": {"a": 4.976, "b": 3.368, "c": 5.758, "beta": 96.04}, "sites": [["Fe", "1a", 0, 0, 0], ["Fe", "1b", 0.4584, 0.5, 0.5345], ["Sb", "1a", 0.7802, 0, 0.3724], ["S", "1a", 0.1931, 0, 0.661], ["S", "1b", 0.2474, 0.5, 0.1655], ["S", "1b", 0.7223, 0.5, 0.8699]], "relaxed_in": "r²SCAN", "starting_structure": "a calculated one from the Open Quantum Materials Database"}, "ground_state": {"method": "r²SCAN", "program": "our DFT code", "energy_above_hull_meV_per_atom": 146, "magnetic_order": "antiferromagnetic"}, "notes_on_the_results": {"notes": ["Part of Sb 5p lies far down, among the s bands, which pull its lower mark down to −9.5 eV, so that isn't given as a value.", "Within 1.5 eV of the Fermi level the density of states, per eV and atom and averaged over about 0.1 eV, is highest (1.20) at −1.10 eV. It stays above half of that from −1.53 to −0.53 eV, which reaches beyond those 1.5 eV. Within 1.5 eV of the Fermi level it is lowest (0.16) at −0.20 eV."]}, "run_times": {"this_property": ["Our DFT code, r²SCAN single point with density of states (12 atoms, 275 k-points, 1,620-point k-mesh for the density of states, spin-polarised): 71 s on 16 vCPUs (AMD EPYC)."]}}